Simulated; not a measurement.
{"formula": "MgIn4SnS8", "space_group": "R3m", "property": "phonon spectrum", "method": {"name": "harmonic phonons by finite displacements in r²SCAN", "program": "The DFT code for the forces and phonopy 4.13 for the interpolation, with our own scripts for the force constants and sums", "known_error": "In our tests on crystals that r²SCAN makes metals without moments, the entropy at 298 K was typically 2% from the measured one and at worst 13% too low (13 crystals), the highest optical frequency at Γ, without any longitudinal shift, typically 4% and at worst 14% (14), and the zone's boundary wasn't tested."}, "notes": ["The force constants are from frozen waves at 4 distinct wavevectors, on a superlattice that is at least 15 Å across.", "The electrons are smeared by 0.15 eV, which weakens any anomaly that comes from the Fermi surface.", "The sums over the modes are given whether or not the crystal survives to each temperature, and leave out anharmonicity, thermal expansion and the electrons' part.", "The k-points can move a metal's low modes far: in our tests a denser mesh raised one by half in one metal, and made a large imaginary one real in another.", "An instability that the Fermi surface causes between the calculated wavevectors could be missed, as could a weak one to a uniform strain.", "The Debye temperature is that of a Debye spectrum with the same mean frequency, and can lie far from the usual one, which rests on the sound waves.", "The dispersion's lines are in the reciprocal axes of the conventional cell, and run from Γ up to the wave that doubles the primitive cell. A point with * is interpolated, which is least sure for the lowest branches, and can make a real mode imaginary.", "Wavevectors q are in the reciprocal axes of the conventional cell.", "The values leave out spin–orbit coupling."], "structure": {"cell": {"a": 7.795, "c": 18.938}, "sites": [["Mg", "3a", 0, 0, 0], ["In", "3a", 0, 0, 0.2395], ["In", "9b", 0.1702, 0.8298, 0.4535], ["Sn", "3a", 0, 0, 0.6249], ["S", "3a", 0, 0, 0.3769], ["S", "3a", 0, 0, 0.8658], ["S", "9b", 0.1626, 0.8374, 0.7131], ["S", "9b", 0.1742, 0.8258, 0.1968]], "relaxed_in": "r²SCAN", "starting_structure": "a calculated one from the Alexandria database"}, "values": {"has_imaginary_modes": false, "highest_frequency_cm-1": 348, "optical_frequencies_at_gamma_cm-1": [45, 45, 53, 66, 75, 75, 76, 76, 119, 126, 126, 159, 166, 166, 167, 171, 179, 179, 185, 185, 193, 193, 197, 218, 223, 223, 230, 246, 246, 247, 256, 256, 281, 298, 298, 317, 322, 322, 334], "frequencies_at_zone_boundary_cm-1": {"q = (1/2, 0, 1/2)": [36, 37, 45, 46, 55, 67, 69, 81, 83, 86, 105, 120, 126, 129, 142, 144, 161, 167, 172, 181, 188, 188, 194, 200, 207, 207, 212, 214, 228, 234, 235, 249, 251, 253, 258, 279, 297, 298, 315, 321, 328, 342], "q = (0, 1/2, 1)": [40, 52, 55, 58, 63, 70, 75, 86, 90, 93, 98, 106, 124, 124, 127, 132, 148, 163, 176, 180, 183, 196, 198, 198, 202, 206, 220, 222, 230, 241, 244, 247, 251, 256, 258, 282, 295, 299, 318, 320, 320, 348], "q = (0, 0, 3/2)": [42, 42, 47, 47, 52, 66, 66, 74, 79, 87, 87, 110, 129, 130, 130, 136, 136, 151, 174, 174, 180, 193, 193, 196, 201, 201, 224, 225, 229, 229, 246, 246, 256, 258, 258, 292, 296, 296, 321, 321, 324, 345]}, "dispersion_cm-1": {"(ζ, 0, 0)": {"ζ = 0": [0, 0, 0, 45, 45, 53, 65, 75, 75, 76, 76, 119, 126, 126, 159, 166, 166, 167, 171, 179, 179, 185, 185, 193, 193, 197, 218, 223, 223, 230, 246, 246, 247, 256, 256, 281, 298, 298, 317, 322, 322, 334], "ζ = 3/4*": [35, 47, 48, 55, 58, 66, 67, 78, 84, 85, 90, 111, 129, 129, 135, 140, 151, 157, 173, 182, 183, 190, 192, 199, 204, 206, 210, 222, 230, 232, 244, 248, 252, 255, 259, 286, 297, 298, 318, 321, 324, 344], "ζ = 3/2": [40, 52, 55, 58, 63, 70, 75, 86, 90, 93, 98, 106, 124, 124, 127, 132, 148, 163, 176, 180, 183, 196, 198, 198, 202, 206, 220, 222, 230, 241, 244, 247, 251, 256, 258, 282, 295, 299, 318, 320, 320, 348]}, "(ζ, ζ, 0)": {"ζ = 0": [0, 0, 0, 45, 45, 53, 65, 75, 75, 76, 76, 119, 126, 126, 159, 166, 166, 167, 171, 179, 179, 185, 185, 193, 193, 197, 218, 223, 223, 230, 246, 246, 247, 256, 256, 281, 298, 298, 317, 322, 322, 334], "ζ = 1/3*": [36, 49, 53, 61, 63, 67, 68, 80, 83, 94, 105, 114, 121, 130, 133, 142, 149, 170, 174, 182, 187, 192, 194, 197, 203, 208, 210, 224, 229, 238, 240, 247, 251, 255, 258, 280, 296, 299, 316, 321, 324, 345], "ζ = 1/2": [40, 52, 55, 58, 63, 70, 75, 86, 90, 93, 98, 106, 124, 124, 127, 132, 148, 163, 176, 180, 183, 196, 198, 198, 202, 206, 220, 222, 230, 241, 244, 247, 251, 256, 258, 282, 295, 299, 318, 320, 320, 348]}, "(0, 0, ζ)": {"ζ = 0": [0, 0, 0, 45, 45, 53, 65, 75, 75, 76, 76, 119, 126, 126, 159, 166, 166, 167, 171, 179, 179, 185, 185, 193, 193, 197, 218, 223, 223, 230, 246, 246, 247, 256, 256, 281, 298, 298, 317, 322, 322, 334], "ζ = 3/4*": [27, 27, 49, 49, 52, 53, 70, 70, 73, 82, 82, 118, 131, 131, 139, 151, 151, 163, 170, 170, 173, 192, 192, 197, 207, 207, 217, 217, 222, 227, 250, 250, 251, 256, 256, 288, 297, 297, 319, 322, 322, 340], "ζ = 3/2": [42, 42, 47, 47, 52, 66, 66, 74, 79, 87, 87, 110, 129, 130, 130, 136, 136, 151, 174, 174, 180, 193, 193, 196, 201, 201, 224, 225, 229, 229, 246, 246, 256, 258, 258, 292, 296, 296, 321, 321, 324, 345]}}, "density_of_states": {"bin_width_cm-1": 20, "percent_of_modes": [0, 2, 8, 8, 6, 3, 7, 5, 6, 10, 9, 6, 11, 0, 7, 2, 5, 2]}, "mean_frequency_cm-1": 180, "mean_frequency_by_element_cm-1": {"Mg": 231, "In": 110, "Sn": 102, "S": 218}, "debye_temperature_of_the_mean_frequency_K": 345, "widest_gap_cm-1": 19, "branch_groups": [{"branches": 35, "range_cm-1": [0, 260], "kinetic_energy_percent": {"S": 53, "In": 33}}, {"branches": 3, "range_cm-1": [279, 299], "kinetic_energy_percent": {"S": 83}}, {"branches": 3, "range_cm-1": [315, 328], "kinetic_energy_percent": {"S": 78, "Mg": 17}}, {"branches": 1, "range_cm-1": [334, 348], "kinetic_energy_percent": {"S": 76, "Mg": 23}}], "zero_point_energy_meV_per_atom": 33.4, "vibrational_free_energy_meV_per_atom": {"50 K": 33, "100 K": 29, "200 K": 9, "298 K": -20, "600 K": -154, "1000 K": -390}, "vibrational_entropy_J_per_K_mol_atoms": {"50 K": 4.3, "100 K": 11.8, "200 K": 24.5, "298 K": 33.4, "600 K": 50.2, "1000 K": 62.8}, "isochoric_heat_capacity_J_per_K_mol_atoms": {"50 K": 7.1, "100 K": 14.8, "200 K": 21.3, "298 K": 23.1, "600 K": 24.5, "1000 K": 24.8}, "isochoric_specific_heat_at_298_K_J_per_g_K": 0.377, "mean_on_site_force_constant_N_per_m": {"Mg": 84, "In": 110, "Sn": 97, "S": 100}, "rms_displacement_along_one_axis_at_298_K_Å": {"Mg": 0.112, "In": 0.115, "Sn": 0.124, "S": 0.112}, "rms_displacement_along_one_axis_at_0_K_Å": {"Mg": 0.06, "In": 0.043, "Sn": 0.044, "S": 0.055}, "rms_displacement_by_axis_at_298_K_Å": {"Mg": {"c": 0.118, "perpendicular to c": 0.108}, "In": {"c": 0.129, "perpendicular to c": 0.107}, "Sn": {"c": 0.105, "perpendicular to c": 0.133}, "S": {"c": 0.122, "perpendicular to c": 0.106}}}, "ground_state": {"method": "r²SCAN", "program": "dft", "energy_above_hull_meV_per_atom": 74, "magnetic_order": "none"}, "notes_on_the_results": {"notes": ["The zone's boundary is listed only where a wave doubles the cell. The softest mode there has 49% of its kinetic energy on In, 26% on Sn and 24% on S, and moves the atoms mostly along c. Sn moves furthest.", "The remaining notes are on the crystal's structure and ground state.", "The ground state's Fermi level lies about 1.6 eV above a gap of about 0.4 eV, with 2 electrons between them for every 14 atoms."]}, "run_times": {"this_property": ["r²SCAN single point (14 atoms, 128 k-points): 31 s on 4 vCPUs (Intel Xeon).", "r²SCAN single point, 83 runs: from 9 s (14 atoms, 128 k-points) to 73 s (28 atoms, 64 k-points) on 16 vCPUs, summing to 42 min.", "phonopy, phonon spectrum and thermal properties from given force constants (14 atoms): 2 s on 4 vCPUs (AMD EPYC).", "phonopy, phonon density of states from given force constants (14 atoms): 1 s on 4 vCPUs (AMD EPYC).", "phonopy, phonon dispersion from given force constants (14 atoms): 2 s on 4 vCPUs (AMD EPYC).", "Together these used 11 vCPU-hours."]}}